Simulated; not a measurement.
{"formula": "InAl2Sb3", "space_group": "Cc", "property": "point defect", "of": {"defect": "Al vacancy", "site": ["Al", "4a", 0.0003, 0.253, 0.5006]}, "method": {"name": "HSE06 supercell at one k-point, with the atoms held where r²SCAN+rVV10 left them after a search in PBEsol, and corrected for its size", "program": "VASP 6.6.1, with our DFT code for the band gap and the permittivities, and pydefect 0.10.1 for the correction", "known_error": "This sort of defect wasn't checked systematically, but donors' levels deeper than 0.1 eV were 0.3 eV from measured ones on average, and anion vacancies' 0.5 eV."}, "notes": ["Charges from +1 to −3 were calculated, in a supercell of 48 atoms whose images lie 11.7 Å apart. There, at one mean-value k-point, away from Γ, VASP relaxed 27 defect structures with PBEsol, and then, with r²SCAN+rVV10, the best at each charge that the defect held. A relaxation stops, often at its first step in the second functional, once it is predicted to gain under 4 meV more in the first or 8 meV in the second, and that gain is counted. One that runs out of steps may have up to 50 meV left. The size correction (after Kumagai and Oba) uses a static permittivity of 12.8 to 12.9 by axis. Of two sites it is on the one that is lowest at a charge of −3, by 0.02 eV in PBEsol. Its other charges were started only there, and on another site its levels may differ.", "At a charge of −1 or above, the vacancy's holes can bond the anions around it in many ways. So further starting structures brought those anions together, or moved one towards the empty site. The most promising new structures, if any, were also relaxed in r²SCAN+rVV10, and count where it finds them clearly lower. A still lower one isn't ruled out.", "The remaining notes are on the crystal's structure and ground state.", "The gap in r²SCAN+rVV10 is typically 20 to 30% too narrow, by our tests.", "With spin–orbit coupling a gap in r²SCAN+rVV10 is usually too narrow, so it needn't be nearer the real one than the gap without."], "caution": "Some of these results are doubtful; see the notes after them.", "structure": {"cell": {"a": 7.675, "b": 13.308, "c": 7.675, "beta": 109.31}, "sites": [["In", "4a", 0, 0.0856, 0], ["Al", "4a", 0.0003, 0.253, 0.5006], ["Al", "4a", 0.0006, 0.4171, 1.0001], ["Sb", "4a", 0.1111, 0.4177, 0.3686], ["Sb", "4a", 0.1311, 0.2583, 0.8701], ["Sb", "4a", 0.1344, 0.0909, 0.3869]], "relaxed_in": "r²SCAN+rVV10", "starting_structure": "a calculated one from the Alexandria database"}, "values": {"host_band_gap_eV": 1.62, "stable_charges": null, "transition_levels": [{"charges": "+1/-2", "above_valence_band_eV": null, "below_conduction_band_eV": null}, {"charges": "-2/-3", "above_valence_band_eV": null, "below_conduction_band_eV": null}]}, "ground_state": {"method": "r²SCAN+rVV10", "program": "our DFT code", "energy_above_hull_meV_per_atom": 1, "magnetic_order": "none"}, "notes_on_the_results": {"notes": ["VASP then ran HSE06 on five of the defect's structures and on the perfect cell, with the atoms held. Those are the states that were stable in r²SCAN or might become so, and the hybrid hasn't tested any other charge. The valence-band top is the perfect cell's highest level, moved by r²SCAN's step from its k-point to the true top, and the gap of 1.6 eV is HSE06's by our DFT code. These values leave out spin–orbit coupling, which narrows the ground state's gap by 0.21 eV.", "The study in r²SCAN has these doubts. The closed shell at a charge of −1 came out unstable beside a stable open one, from whose structure it wasn't started. So a lower form or spin of it may have been missed, and its energy and levels aren't settled. That charge may be the lowest in mid-gap, so the energy there isn't settled. The hybrid ran only on its structures, so a level beside a charge of −1 isn't settled here either.", "A carrier is widely spread in the hybrid. In so small a cell its exchange with itself and the size correction then make its level too deep, so that isn't settled. In our tests such acceptors came out 0.15 to 0.35 eV deeper than measured.", "As the Fermi level rises through the gap, the defect's charge seems to go from +1 to −2, then −3. (+1/−2) isn't settled: at a charge of −1, a further hole may well be held like the one before it, but this method can't show by how much. Whatever that state's energy, the charges 0 and −2 cross 0.47 eV above the valence-band top and 1.15 eV below the conduction-band bottom. The charge of +1 may not be stable at all, since the state at a charge of −1 may lie lower. (−2/−3) isn't settled, and came out 0.87 eV above the valence-band top and 0.75 eV below the conduction-band bottom.", "Counting from the valence-band top, the study from r²SCAN+rVV10's energies, in the same gap, has (+1/−2) at 0.56 eV; (−2/−3) at 0.73 eV. Not all of that study's levels are settled.", "At a charge of −3, its 4 nearest Sb (at first 2.67 Å away) move about 0.3 Å inwards. At a charge of −2, with one unpaired electron and 36% of the atoms' spin on two Sb, its 4 nearest Sb (at first 2.67 Å away) move by 0.2 to 0.4 Å inwards. At a charge of +1, one Sb atom nearby moves 2.3 Å, into the empty site, and then has 3 Sb at 2.90 Å.", "At a charge of −2 a carrier has a wide orbital, which in so small a cell gains up to 0.09 eV too much by exchange with itself, so it may be bound that much less.", "These further numbers aren't settled. By HSE06's own states, at +1, 0, −1, −2 and −3, (−1/−2) lies 0.11 eV inside the valence band, and (+1/−2) lies 0.59 eV above the valence-band top. The energy of so spread a hole depends on the cell. At its one k-point, the perfect crystal's highest filled level lies 0.09 eV below the valence-band top, and the hole gains up to 0.09 eV by exchange with itself.", "No charge more positive than +1 was calculated, though one was stable low in the gap for most such vacancies that we took further, so a level may be missing. At a charge of +1 it has in effect become Sb on Al's site beside a vacancy of Sb. No barrier to that change was calculated, so a plain vacancy may persist, with other levels. Only the nearest neighbours are listed, so longer bonds may be left out."]}, "run_times": {"this_property": ["Our DFT code, r²SCAN single point, 2 runs (12 atoms): 11 s (3×3×3 k-mesh) and 29 s (5×5×5 k-mesh) on 4 vCPUs (AMD EPYC).", "Our DFT code, r²SCAN single point with band energies (12 atoms, 3×3×3 k-mesh, bands at 72 k-points): 20 s on 16 vCPUs (AMD EPYC).", "Our DFT code, r²SCAN single point with band energies, 3 runs (12 atoms): from 13 s (3×3×3 k-mesh, bands at 8 k-points) to 20 s (4×4×4 k-mesh, bands at 4 k-points) on 4 vCPUs (AMD EPYC), summing to 53 s.", "Our DFT code, HSE06 single point with band energies (12 atoms, 36 k-points, bands at 2 k-points): 2.5 min on 16 vCPUs (AMD EPYC).", "Our DFT code, r²SCAN DFPT Γ-point phonons, permittivity and Born charges with their ground state (12 atoms, 4×4×4 k-mesh, 6×6×6 k-mesh for the density and further k-points of its own for the field's response): 7.3 min on 16 vCPUs (AMD EPYC).", "pydefect, finite-size charge corrections, 33 runs: 2 to 4 s each on 4 vCPUs, summing to 79 s.", "Its runs, timed or not, include those on the perfect crystal, and the semilocal search for the defect's structures."]}}